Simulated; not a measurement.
{"formula": "Y4SiCSb", "space_group": "Cmcm", "property": "Mössbauer parameters", "of": {"nucleus": "121Sb"}, "method": {"name": "r²SCAN", "program": "dft", "known_error": "In our tests its isomer shifts missed 16 measured ones by 0.5 mm/s on average, and its quadrupole couplings missed 83 measured ones of various elements, three of them Sb's, by 10% in the median."}, "notes": ["The parameters are for atoms at rest. Velocities are for the γ ray of 37.13 keV. The coupling is eQVzz, for the ground level's tabulated quadrupole moment Q of −543 mb (Stone, IAEA, INDC(NDS)-0833, 2021).", "The isomer shift is against InSb, from the density at the nucleus by a straight line that is fitted to the measured shifts of 16 sites. In our tests that line put InSb itself at +0.47 mm/s, and not at zero. How well it ranks similar crystals hasn't been tested.", "Spin–orbit coupling is left out, which can move the gradients at and beside Sb. In our tests it moved some heavy elements' by next to nothing, and Bi's in Bi₂Se₃ by over half."], "values": {"sites": {"Sb": {"isomer_shift_mm_per_s": 1.8, "quadrupole_coupling_mm_per_s": 4.39, "Vzz_1e21_V_per_m2": -10.0, "asymmetry": 0.13, "Vzz_axis": "along b (towards a neighbouring Y)"}}}, "structure": {"cell": {"a": 6.692, "b": 15.389, "c": 6.704}, "sites": [["Y", "4c", 0, 0.0817, 0.25], ["Y", "4c", 0, 0.4086, 0.25], ["Y", "8d", 0.25, 0.25, 0], ["Si", "4c", 0, 0.8857, 0.25], ["C", "4c", 0, 0.2474, 0.25], ["Sb", "4c", 0, 0.607, 0.25]], "relaxed_in": "r²SCAN", "starting_structure": "a calculated one from the Alexandria database"}, "ground_state": {"method": "r²SCAN", "program": "dft", "energy_above_hull_meV_per_atom": 45, "magnetic_order": "none"}, "notes_on_the_results": {"notes": ["By Löwdin's projections, Sb's valence shell holds 1.51 s and 3.99 p electrons, of which the p orbital along the axis of Vzz holds 1.36 electrons, and the two across it 1.31 each on average. These counts move charge from anions to cations, so they compare only between sites with like neighbours, and to about 0.03 electron. In our tests an imbalance of under 0.2 electron followed the gradient poorly. In a few test crystals an s electron was worth about −19 mm/s of shift, and a p electron +1."]}, "run_times": {"this_property": ["r²SCAN single point with electric field gradients, 2 runs (14 atoms): 12 s (288 k-points) and 20 s (640 k-points) on 16 vCPUs (AMD EPYC).", "r²SCAN single point (14 atoms, 288 k-points): 14 s on 16 vCPUs (AMD EPYC).", "Together these used 12 vCPU-minutes."]}}